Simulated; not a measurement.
{"formula": "Zr5TaRu6", "space_group": "Immm", "property": "relaxed structure and formation energy", "method": {"name": "r²SCAN", "program": "dft", "known_error": "On alloys and other crystals with few anions or none in our tests, it missed measured formation enthalpies by 0.05 eV per atom and volumes by 1.5% on average. Its competing phases and elements may have used any of our builds. Put on one zero, their energies agreed within 0.13 meV per atom in nine of ten, but about one magnetic run in fifty ended in another state."}, "notes": ["A learned potential took the relaxation's first steps, and DFT finished it. No distortion of lower symmetry was looked for, except any that an order of spins or orbitals brings, so the crystal may be unstable against one.", "The values with spin–orbit coupling rest on a further run, with no atom moved. All the others leave it out.", "The hull is built from a list of measured and predicted phases of these elements, in the same method. Most of those were relaxed by a learned potential and then loosely by DFT, which in a few left the potential's cell as it was.", "In our tests the cohesive energies of 22 transition metals missed by 0.4 eV per atom on average, and a compound carries its elements' errors in proportion.", "The states at the Fermi level are averaged over about 0.1 eV.", "A label such as Zr1 counts that element's sites, in the structure's order.", "The formation energy is relative to ω-Zr (lower in r²SCAN than its usual form), bcc Ta and hcp Ru.", "Our list of phases has no other structure of this formula, so none was compared."], "structure": {"cell": {"a": 4.581, "b": 6.48, "c": 13.746}, "sites": [["Zr", "2a", 0, 0, 0], ["Zr", "4i", 0, 0, 0.3347], ["Zr", "4j", 0.5, 0, 0.167], ["Ta", "2d", 0.5, 0, 0.5], ["Ru", "4h", 0, 0.2437, 0.5], ["Ru", "8l", 0, 0.2534, 0.1638]], "relaxed_in": "r²SCAN", "before_relaxation": {"source": "a calculated one from the Alexandria database", "space_group": "Immm", "cell": {"a": 4.621, "b": 6.506, "c": 13.81}, "sites": [["Zr", "2a", 0, 0, 0], ["Zr", "4i", 0, 0, 0.3344], ["Zr", "4j", 0.5, 0, 0.1669], ["Ta", "2d", 0.5, 0, 0.5], ["Ru", "4h", 0, 0.2433, 0.5], ["Ru", "8l", 0, 0.2535, 0.1637]]}}, "values": {"formation_energy_eV_per_atom": -0.66, "energy_above_hull_meV_per_atom": 12, "cohesive_energy_eV_per_atom": 6.84, "band_gap_eV": 0.0, "states_at_fermi_level_per_eV_per_atom": 0.4, "unenhanced_sommerfeld_coefficient_mJ_per_K2_per_mol_of_atoms": 0.94, "density_g_per_cm3": 10.12, "volume_Å3_per_atom": 17.0, "magnetic_order": "none", "formation_energy_with_spin_orbit_eV_per_atom": -0.661, "band_gap_with_spin_orbit_eV": 0.0, "states_at_fermi_level_with_spin_orbit_per_eV_per_atom": 0.4, "dimensions_of_bonding": 3, "is_polar": false, "nearest_neighbours_Å": {"Ta–Ru": 2.76, "Zr–Ru": 2.77}, "neighbours": {"Zr1": "8 Ru (4 at 2.79 and 4 at 2.83 Å), 2 Ta at 3.24 Å and 4 Zr at 3.24 Å", "Zr2": "8 Ru (2 at 2.77, 4 at 2.79 and 2 at 2.87 Å), 2 Ta at 3.23 Å and 4 Zr (2 at 3.24 and 2 at 3.25 Å)", "Zr3": "8 Ru (6 at 2.82 and 2 at 2.83 Å) and 6 Zr (4 at 3.24 and 2 at 3.25 Å)", "Ta": "8 Ru (4 at 2.76 and 4 at 2.78 Å) and 6 Zr (4 at 3.23 and 2 at 3.24 Å)", "Ru1": "6 Zr (2 at 2.77 and 4 at 2.83 Å), 2 Ta at 2.78 Å and 6 Ru (1 at 3.16, 4 at 3.21 and 1 at 3.32 Å)", "Ru2": "1 Ta at 2.76 Å, 7 Zr (3 at 2.79, 3 at 2.82 and 1 at 2.87 Å) and 6 Ru at 3.20 to 3.30 Å"}, "lowest_mixture_of_other_formulas": [{"formula": "ZrRu", "space_group": "Pm-3m", "share_of_atoms": 0.833, "formation_energy_eV_per_atom": -0.72, "structure_is_from": "the Materials Project"}, {"formula": "TaRu", "space_group": "P2/m", "share_of_atoms": 0.167, "formation_energy_eV_per_atom": -0.429, "structure_is_from": "our own calculations"}], "energy_above_that_mixture_meV_per_atom": 12}, "notes_on_the_results": {"notes": ["The relaxed crystal is itself among the listed phases, one from Alexandria.", "No lower state came from starting with parallel spins."]}, "run_times": {"relaxation_and_ground_state": ["The learned potential PET-MAD, first guess at the structure, which DFT may not use (12 atoms): 14 s on 4 vCPUs (AMD EPYC).", "r²SCAN single point, 4 runs (12 atoms): from 15 s (160 k-points, light settings) to 29 s (160 k-points, spin-polarised, light settings) on 4 vCPUs (AMD EPYC), summing to 92 s.", "r²SCAN single point (12 atoms, 480 k-points): 9 s on 16 vCPUs (AMD EPYC).", "r²SCAN relaxation (12 atoms, 192 k-points, 6 steps): 13 s on 16 vCPUs (AMD EPYC).", "r²SCAN single point with band energies (12 atoms, 240 k-points, bands at 194 k-points): 16 s on 16 vCPUs (AMD EPYC).", "r²SCAN single point with density of states (12 atoms, 135 k-points, 1,080-point k-mesh for the density of states): 10 s on 16 vCPUs (AMD EPYC).", "r²SCAN+SOC single point with density of states (12 atoms, 135 k-points, 1,080-point k-mesh for the density of states): 47 s on 16 vCPUs (AMD EPYC).", "Together these used 32 vCPU-minutes."]}}